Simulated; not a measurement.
{"title": "Diffusion of Ru through NiSi, by Ni vacancies", "series": ["Guests in NiSi, on the Ni site", "Ru in silicides, on a metal's site"], "method": "Plane-wave PAW DFT in our DFT code, in a neutral periodic cell of the ideal crystal, of fixed size, at 0 K, with no zero-point energy or spin–orbit coupling. The learned potential PET-MAD-S 1.6 proposed starting structures, and gives none of the values. r²SCAN relaxed them with quicker settings: a 2×2×2 k-mesh, a smearing of 0.2 eV, coarser grids, larger cores for a host's late metals, and plane waves that fade out around 390 eV. r²SCAN's energies are single points at those structures, on a 6×6×6 mesh (interpolated from a coarser one) with that cutoff at 510 eV and a search for lower electronic and magnetic states, and are extrapolated from a smearing of 0.1 eV to none. PBEsol, RPBE and optB86b-vdW gave single points on the coarse mesh, with spin only where r²SCAN has moments and with those structures stretched to each one's own lattice, and take r²SCAN's correction for the mesh.", "search": "The potential found 18 forms and tried 49 paths between them. r²SCAN then made 15 relaxations, screened the saddles that could matter by single points, and made 9 climbing-image elastic bands, from bent starts. No saddle's vibrations were calculated. The search allows one vacancy, within 4.8 Å of the guest, and at most one host atom on a wrong site, so it leaves out clusters of vacancies. This is diffusion through the perfect lattice, while in a real film grain boundaries are often much faster.", "definitions": "The migration barrier is the highest saddle of the lowest path found on which the guest can travel without end, over the defect's lowest form. The pair has to travel as a whole, so the vacancy must also get round the guest, or leave it and come back. A binding energy is positive where the two attract. The activation energies are the highest saddle over the lone guest on its site, with and without the cost of making the vacancy, and hold at low temperature while few guests are paired. But where a vacancy costs less than the binding energy, most guests on these sites are paired in equilibrium, so the one with equilibrium vacancies counts from the pair, and equals the migration barrier. Clusters aren't allowed for. A guest that prefers another sort of site has to pay that difference too. A removed host atom goes to a reservoir at either of two limits. Each is where the host meets that pure element (face-centred cubic Ni; diamond-cubic Si) or, if that comes first, where the other element's vacancies cost nothing. Each method has its own limits, which are named as in r²SCAN. These are outer bounds, which ignore antisites, the host's other compounds and any that the guest would form. A relaxation volume is by how much the defect would swell the crystal at a fixed shape (which the bulk modulus also assumes), and directions are on the conventional cell's three axes.", "known_errors": "Against measurements, the main method's activation energies with equilibrium vacancies, taken at a pure element's chemical potential or midway between the two and not at these records' narrower limits, were 51% off on average (2.25 eV, and at worst 101% too high, for Mo in MoSi₂) for 10 cases in TiC, ZrC, NbC, NiAl, MoSi₂, TiSi₂, CoSi₂ and TiN, and 9 were too high. That misses our mark for the values. The other functionals erred alike. The cell's size and the search's limits explain a part. The rest, which wasn't tested, is probably that real samples are off stoichiometry, and diffuse by clusters of defects or along boundaries. So diffusion in a real film may be many decades faster. The barrier wasn't checked apart from the other terms. In tests, a final mesh 1.6 times as dense moved 9 barriers by 0.01 eV on average (0.4% of their size, and 0.03 eV at most), and 21 vacancies' formation energies by 0.03 eV on average (1.4% of their size, and 0.13 eV at most). Cells of twice the size moved 14 barriers by 0.09 eV on average (3.0% of their size, and 0.39 eV at most), and 12 vacancies' formation energies by 0.07 eV on average (2.3% of their size, and 0.29 eV at most). VASP in our DFT code's place moved 7 barriers by 0.01 eV on average (0.3% of their size, and 0.02 eV at most), and 4 vacancies' formation energies by 0.01 eV on average (0.3% of their size, and 0.02 eV at most). The search can miss a lower path or form. Of 53 routes that a test searched again, twice as hard and with other potentials, 4 ended with a saddle or a resting form over 0.1 eV lower, and 2 with one that much higher, by up to 23% of the barrier. Binding energies are less sure in proportion. The denser mesh moved 7 of them by 0.03 eV on average (9% of their size, and 0.06 eV at most), and the larger cells moved 10 by 0.04 eV (10%, and 0.14 eV at most).", "host": {"name": "NiSi", "structure": "MnP type", "space_group": "Pnma (62)", "r²SCAN lattice constants, Å": [5.113, 3.343, 5.57], "r²SCAN bulk modulus, GPa": 182, "supercell": "96 sites, at least 11.14 Å from their images", "formation energy, eV per atom": {"r²SCAN": -0.47, "PBEsol": -0.59, "RPBE": -0.46, "optB86b-vdW": -0.49}, "r²SCAN mean Bader charges, e": {"Ni": -0.53, "Si": 0.53}, "r²SCAN chemical potentials, in eV from the pure elements'": {"Ni-rich": {"Ni": 0.0, "Si": -0.95}, "Si-rich": {"Ni": -0.95, "Si": 0.0}}}, "values": {"migration barrier, eV": {"r²SCAN": 2.96, "PBEsol": 2.74, "RPBE": 2.65, "optB86b-vdW": 2.73}, "vacancy's formation energy, eV": {"against pure Ni": {"r²SCAN": 2.06, "PBEsol": 2.07, "RPBE": 1.89, "optB86b-vdW": 1.93}, "Ni-rich": {"r²SCAN": 2.06, "PBEsol": 2.07, "RPBE": 1.89, "optB86b-vdW": 1.93}, "Si-rich": {"r²SCAN": 1.11, "PBEsol": 0.89, "RPBE": 0.97, "optB86b-vdW": 0.95}}, "activation energy with equilibrium vacancies, eV": {"Ni-rich": {"r²SCAN": 4.93, "PBEsol": 4.73, "RPBE": 4.49, "optB86b-vdW": 4.6}, "Si-rich": {"r²SCAN": 3.98, "PBEsol": 3.55, "RPBE": 3.56, "optB86b-vdW": 3.62}}, "binding energy of the lowest pair, eV": {"r²SCAN": 0.09, "PBEsol": 0.08, "RPBE": 0.06, "optB86b-vdW": 0.06}, "activation energy at a fixed concentration of vacancies, eV": {"r²SCAN": 2.87, "PBEsol": 2.66, "RPBE": 2.59, "optB86b-vdW": 2.67}, "r²SCAN binding energy of a pair 4.18 Å apart, partly with the quicker settings, eV": -0.01, "the path's highest hop that moves the guest": {"in which": "the guest moves 2.67 Å", "its top over the lowest pair, eV": {"r²SCAN": 2.96, "PBEsol": 2.91, "RPBE": 2.75, "optB86b-vdW": 2.91}}, "directions": "That barrier is for travel along [1 0 0] or any equivalent. A vacancy that goes further than 4.8 Å from the guest wasn't tried, and might open more directions at that barrier.", "migration barrier in all three dimensions (an upper bound), eV": {"r²SCAN": 3.01, "PBEsol": 2.91, "RPBE": 2.75, "optB86b-vdW": 2.91}, "agreement": "r²SCAN, PBEsol, RPBE and optB86b-vdW put the migration barrier from 2.65 to 2.96 eV, a spread of 10% of r²SCAN's value."}, "rates": {"about": "Each is log₁₀ of a rate in s⁻¹, as ν exp(−E/kT) with that functional's energy. ν is 4.3 THz, the frequency in a sine-shaped well of the limiting hop's r²SCAN height, length and mass. That leaves out the entropy and the number of equivalent hops, which can add two or more decades, and an error of 0.1 eV is 0.75 decades at 400 °C.", "one pair's passages over the highest saddle": {"100 °C": {"r²SCAN": -27.4, "PBEsol": -24.4, "RPBE": -23.2, "optB86b-vdW": -24.3}, "400 °C": {"r²SCAN": -9.5, "PBEsol": -7.9, "RPBE": -7.2, "optB86b-vdW": -7.8}, "800 °C": {"r²SCAN": -1.3, "PBEsol": -0.2, "RPBE": 0.2, "optB86b-vdW": -0.2}}}, "the lowest form, in r²SCAN": {"form": "The guest is on a site of Ni, 0.06 Å from its centre. Empty site: Ni (3.3 Å from the guest).", "guest's nearest atoms' distances, Å": {"Si": [2.32, 2.34, 2.36, 2.38, 2.4, 2.44], "Ni": [2.67, 2.7, 2.73, 2.79]}, "guest's Bader charge, e": -1.09, "guest's Bader volume, Å³": 16.8, "guest's moment, μB": 0.0, "relaxation volume, Å³": 0.6, "atoms around the guest (x y z from it, Å)": "Si 1.70 0.04 1.57; Si 0.93 -1.75 -1.25; Si 0.95 1.74 -1.29; Si -1.60 -1.65 0.59; Si -0.87 0.07 -2.23; Si -1.62 1.72 0.62; Ni 2.59 0.06 -0.66; Ni -2.61 0.06 -0.68; Ni 0.06 -1.63 2.19; Ni 0.07 1.76 2.16; Ni -0.01 3.39 0.02"}, "the highest saddle, in r²SCAN": {"on a hop in which": "the guest moves 2.67 Å", "guest's nearest atoms' distances, Å": {"Si": [2.27, 2.28, 2.32, 2.48, 2.51], "Ni": [2.68, 2.93]}, "guest's Bader charge, e": -1.09, "guest's Bader volume, Å³": 18.8, "guest's moment, μB": 0.0, "relaxation volume, Å³": 2.8, "atoms around the guest (x y z from it, Å)": "Si -0.16 -0.56 -2.19; Si 2.04 1.02 -0.13; Si -0.64 1.23 1.86; Si -0.41 -1.93 1.50; Si 1.69 -1.85 -0.18; Ni -1.55 1.28 -1.77; Ni 1.10 1.28 -2.40; Si 0.11 2.82 -1.08; Ni 1.01 2.73 1.10; Ni -1.58 2.76 0.43; Ni -1.50 -2.32 -1.74; Si -3.15 1.12 -0.16"}, "path": {"about": "Energies here are r²SCAN's with the quicker settings, over form A, which is the lowest with the final ones. These hops can be repeated without end, and each round advances the guest by 2.56 Å along [1 0 0] on average.", "forms": {"A": {"energy, eV": 0.0, "form": "The guest is on a site of Ni, 0.06 Å from its centre. Empty site: Ni (3.3 Å from the guest)."}, "B": {"energy, eV": 0.11, "form": "The guest is on a site of Ni, 0.03 Å from its centre. Empty site: Ni (4.2 Å from the guest)."}, "C": {"energy, eV": 0.09, "form": "The guest is on a site of Ni, 0.02 Å from its centre. Empty site: Ni (4.1 Å from the guest)."}, "D": {"energy, eV": 0.13, "form": "The guest is on a site of Ni, 0.02 Å from its centre. Empty site: Ni (2.7 Å from the guest)."}, "E": {"energy, eV": 0.22, "form": "The guest is on a site of Ni, 0.03 Å from its centre. Empty site: Ni (2.7 Å from the guest)."}, "F": {"energy, eV": 0.1, "form": "The guest is on a site of Ni, 0.09 Å from its centre. Empty site: Ni (4.1 Å from the guest)."}, "G": {"energy, eV": 0.12, "form": "The guest is on a site of Ni, 0.03 Å from its centre. Empty site: Ni (4.2 Å from the guest)."}}, "hops": [{"from": "A", "to": "B", "in which": "an atom of Ni moves 2.69 Å", "top, eV": 2.46}, {"from": "B", "to": "C", "in which": "an atom of Ni moves 2.77 Å", "top, eV": 2.24}, {"from": "C", "to": "D", "in which": "an atom of Ni moves 2.77 Å", "top, eV": 1.96}, {"from": "D", "to": "E", "in which": "the guest moves 2.67 Å", "top, eV": 2.91}, {"from": "E", "to": "F", "in which": "an atom of Ni moves 2.79 Å", "top, eV": 2.34}, {"from": "F", "to": "G", "in which": "an atom of Ni moves 2.76 Å", "top, eV": 2.23}, {"from": "G", "to": "A", "in which": "an atom of Ni moves 2.69 Å", "top, eV": 2.59}]}, "run_times": ["r²SCAN relaxation of the perfect supercell, in our DFT code (96 atoms): 26 s on 16 vCPUs (AMD EPYC).", "r²SCAN single points at the full cutoff, on the fine mesh with a search for lower electronic states, and on the coarse mesh, in our DFT code, 7 runs (95 to 96 atoms): 656 to 1,189 s each on 16 vCPUs (AMD EPYC, Intel Xeon).", "single points in PBEsol, RPBE, optB86b-vdW, in our DFT code, 4 runs (95 to 96 atoms): 66 to 295 s each on 8 vCPUs (AMD EPYC).", "relaxations of a reference crystal or molecule in each functional, in our DFT code, 8 runs (1 to 8 atoms): 6 to 66 s each on 8 vCPUs (AMD EPYC).", "a search for forms and paths with the learned potential PET-MAD-S 1.6, which only proposes structures (95 atoms): 522 s on 8 vCPUs (AMD EPYC).", "a stretch of the search for the lowest path, which is many r²SCAN relaxations and elastic bands, in our DFT code (95 atoms): 939 s on 16 vCPUs (AMD EPYC).", "a search for single sites' forms with the learned potential PET-MAD-S 1.6, which only proposes structures, 2 runs (95 to 96 atoms): 43 to 270 s each on 4 vCPUs (AMD EPYC, Intel Xeon).", "r²SCAN relaxations of one site, in our DFT code, 2 runs (95 to 96 atoms): 56 to 79 s each on 8 vCPUs (AMD EPYC)."]}